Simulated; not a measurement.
{"formula": "Yb5Ge3", "space_group": "P6_3/mcm", "property": "orbital make-up of the electronic states", "method": {"name": "r²SCAN, with Löwdin's projections of the states", "program": "our DFT code", "known_error": "In our tests on 61 crystals, our DFT code and VASP agreed within 0.05 eV on a centre and 1 point on a share nine times in ten, but another choice of orbitals often changes a share by 10 to 60% of itself, and typically moves a centre by 0.1 eV, or by 0.3 for an early metal's d and 0.7 for a metal's p."}, "notes": ["Our DFT code projects the states on free atoms' orbitals, made orthogonal by Löwdin's method, and our own script averages over energy, so counts and shares are approximate.", "The values leave out spin–orbit coupling.", "The remaining notes are on the crystal's structure and ground state.", "A real form can lie above another if it is made at high pressure or temperature. DFT can also misrank two forms, as r²SCAN puts rutile above anatase, and hcp Co above bcc.", "r²SCAN binds trivalent Yb too weakly, by about 0.6 eV for each Yb atom beyond its usual error, and divalent YbCl₂ by 0.4, in our tests against measurement. It also puts Yb's filled 4f levels too high, which narrows the gap of a compound of divalent Yb or closes it."], "caution": "The crystal's structure or ground state is in some doubt; see the notes after the results.", "structure": {"cell": {"a": 8.557, "c": 6.514}, "sites": [["Yb", "4d", "1/3", "2/3", 0], ["Yb", "6g", 0.2739, 0, 0.25], ["Ge", "6g", 0.622, 0, 0.25]], "relaxed_in": "r²SCAN", "starting_structure": "a measured one from the Crystallography Open Database"}, "values": {"filled_shells": null, "shares_at_the_fermi_level_percent": null}, "ground_state": {"method": "r²SCAN", "program": "our DFT code", "energy_above_hull_meV_per_atom": 17, "magnetic_order": "ferrimagnetic", "kind_of_order_is_decided_in_this_method": false}, "notes_on_the_results": {"notes": ["A run for this analysis departs from the ground state's: a moment differs by 0.66 μB. So one of the two isn't converged, or they are in different states. For that reason its figures, which follow, don't count as the crystal's values. Filled states per atom, of the shells that this analysis covers, with their centre, and in brackets their mean energies around the 10% and the 90% mark: Yb 5d, 1.7 electrons at −2.59 eV (−7.88 to −0.37); Yb 4f, 13.6 electrons at −0.65 eV (−1.01 to −0.27); Ge 4s, 1.2 electrons at −7.90 eV (−8.56 to −6.08); Ge 4p, 3.1 electrons at −1.61 eV (−3.16 to −0.40). Energies are from the Fermi level, and states are counted down to −12 eV, or −17 for Yb 5d, Ge 4s and Ge 4p. A shell may have gaps between its marks, and a little weight in a distant band can pull either one far out. The d shell of Yb is wide enough to take in part of its neighbours' states, so its count can be too high.", "A run for this analysis departs from the ground state's: a moment differs by 0.66 μB. So one of the two isn't converged, or they are in different states. For that reason its figures, which follow, don't count as the crystal's values. States at the Fermi level, per eV and per atom of each element: Yb 5d 0.215, Yb 4f 3.872, Ge 4s 0.006 and Ge 4p 0.315. So the states there are 5% Yb 5d, 90% Yb 4f and 4% Ge 4p. The d shell of Yb is wide enough to take in part of its neighbours' states, so its share can be too high. All the states, of both spins, per eV and atom: 2.687 at the Fermi level. Below it they average 3.110 over 0.3 eV and 6.381 over 1.5 eV, and above it 0.815 and 0.541. Within 1.5 eV of the Fermi level, and averaged over about 0.1 eV, that density is highest (20.85) at −0.75 eV, and stays above half of that from −0.88 to −0.63 eV. It is lowest (0.14) at +0.40 eV.", "The remaining notes are on the crystal's structure and ground state.", "The crystal lies 17 meV per atom above another structure of this formula, one built by analogy with a form of Yb₅Sn₃, in space group I4/mcm.", "The magnetic order is undecided, since the lowest states are too close to rank with confidence. DFT often gives a metal weak moments that the real one lacks, so this one's may not be real.", "Spin–orbit coupling takes the ground state's density of states at the Fermi level from 2.69 to 4.58 per eV per atom. So large a change may come from a sharp peak, and is then unreliable.", "Spin–orbit coupling takes the ground state's largest spin moment from 0.32 to 0.21 μB."]}, "run_times": {"this_property": ["Our DFT code, r²SCAN single point with density of states, with its SCF unconverged, 2 runs (16 atoms, 810-point k-mesh for the density of states, spin-polarised): 9.0 min (150 k-points) and 23 min (8×8×8 k-mesh) on 16 vCPUs (AMD EPYC).", "Our DFT code, r²SCAN single point with density of states, 2 runs (16 atoms, 810-point k-mesh for the density of states, spin-polarised): 17 min (150 k-points) and 62 min (8×8×8 k-mesh) on 32 vCPUs.", "Together these used 51 vCPU-hours."]}}